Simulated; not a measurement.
{"formula": "TiSi", "space_group": "Pnma", "property": "a calculation that gave no result", "of": {"calculation": "a core-hole calculation", "settings": {"element": "Ti", "functional": "hse06"}}, "method": {"name": "a core-hole calculation in HSE06, for the crystal as relaxed in r²SCAN", "program": "dft"}, "structure": {"cell": {"a": 6.508, "b": 3.631, "c": 4.99}, "sites": [["Ti", "4c", 0.1759, 0.25, 0.1284], ["Si", "4c", 0.044, 0.25, 0.6448]], "relaxed_in": "r²SCAN", "starting_structure": "a calculated one from the Materials Project"}, "ground_state": {"method": "r²SCAN", "program": "dft", "energy_above_hull_meV_per_atom": 0, "magnetic_order": "none"}, "notes_on_the_results": {"notes": ["The DFT code gave no binding energy, since with the hole the supercell's moments or occupations changed by more than it allows for a hole."]}, "run_times": {"this_calculation": ["HSE06 single point (8 atoms, 256 k-points): 76 s on 16 vCPUs (AMD EPYC).", "HSE06 ΔSCF core-level binding energy from a ground state and a spin-polarised core-hole run, with its final state rejected (32 atoms, 4×4×4 k-mesh): 36 min on 32 vCPUs (AMD EPYC).", "Together these used 20 vCPU-hours."]}}